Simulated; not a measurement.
{"formula": "NaLiScCl5", "space_group": "C2/c", "property": "effective masses", "method": {"name": "r²SCAN+rVV10 without spin–orbit coupling or phonons, as the bare bands' conductivity masses, averaged over each edge's carriers at 300 K", "program": "The DFT code and BoltzTraP2 26.3.1"}, "notes": ["A carrier's mass is the harmonic mean over directions.", "The distance to the next band is the least at one k-point, among the states within 0.1 eV of the edge.", "Values are capped at 50 mₑ. A heavier mass is only rough, and the interpolation's noise can make it far too light.", "The remaining notes are on the crystal's structure and ground state.", "The gap of a halide in r²SCAN+rVV10 is typically 25 to 35% too narrow, by our tests."], "caution": "Some of these results are doubtful; see the notes after them.", "structure": {"cell": {"a": 7.798, "b": 11.463, "c": 9.161, "beta": 111.29}, "sites": [["Na", "4e", 0, 0.3824, 0.25], ["Li", "4e", 0, 0.6966, 0.25], ["Sc", "4a", 0, 0, 0], ["Cl", "4e", 0, 0.092, 0.25], ["Cl", "8f", 0.1433, 0.1833, 0.6283], ["Cl", "8f", 0.1839, 0.4265, 0.9512]], "relaxed_in": "r²SCAN+rVV10", "starting_structure": "a calculated one from the Alexandria database"}, "values": {"electron_mass_mₑ": 3.2, "electron_masses_by_direction_mₑ": {"at 4° from c": 1.2, "at 4° from the normal to the bc plane": 6.9, "along b": "over 50"}, "electron_density_of_states_mass_mₑ": 6.0, "effective_density_of_conduction_states_at_300_K_per_cm3": 3.6e+20, "conduction_bottom_at": "Γ", "distance_to_the_next_conduction_band_eV": 0.07, "hole_mass_mₑ": 3.1, "hole_masses_by_direction_mₑ": {"at 12° from c": 1.7, "at 12° from the normal to the bc plane": 4.9, "along b": 5.6}, "hole_density_of_states_mass_mₑ": 3.7, "effective_density_of_valence_states_at_300_K_per_cm3": 1.8e+20, "valence_top_at": "Γ", "distance_to_the_next_valence_band_eV": 0.0}, "ground_state": {"method": "r²SCAN+rVV10", "program": "dft", "energy_above_hull_meV_per_atom": 38, "magnetic_order": "none"}, "notes_on_the_results": {"notes": ["Electrons, whose edge lies at Γ: 1.25 mₑ at 4° from c, 6.92 at 4° from the normal to the bc plane and 310 along b, with a harmonic mean of 3.16. Their density-of-states mass, with all bands and valleys, is 5.95 mₑ. At the edge's own wavevector, the next band lies 0.10 eV higher. Among the states within 0.1 eV of the edge, that vertical distance falls to about 0.07 eV."], "on_the_method": {"known_error": "We have no test on bands as narrow as its electrons' and holes', whose masses depend strongly on the functional, and whose real carriers often hop as small polarons."}}, "run_times": {"this_property": ["r²SCAN+rVV10 single point with band energies, 5 runs (16 atoms, 24 k-points): from 13 s (bands at 55 k-points) to 28 s (bands at 320 k-points) on 16 vCPUs (Intel Xeon), summing to 1.9 min.", "BoltzTraP2, band interpolation and Boltzmann transport (16 atoms, 15 bands, 583 irreducible k-points): 9 s on 4 vCPUs (AMD EPYC).", "Together these used 31 vCPU-minutes."]}}